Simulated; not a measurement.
{"formula": "Ag2CdGeTe3Se", "space_group": "Cm", "property": "surface energy and band edges", "of": {"face": "(1 1 0)", "terminations": ["half a plane of Te, with Cd at 0.82 Å, Te at 1.67 Å and Ag at 2.35 Å beneath it as cut", "half a plane of Te, with Ag at 0.62 Å beneath it as cut"]}, "method": {"name": "r²SCAN+rVV10 on a slab", "program": "dft"}, "notes": ["The cut leaves half of one plane on each side, and a face that ends in a whole plane can have very different values.", "The cut breaks 4.6 Ag–Te (2.73 to 2.76 Å), 3.5 Cd–Te (2.84 to 2.85 Å) and 1.2 Ge–Te (2.62 Å) bonds per nm², for the two new faces together.", "The slab's two sides differ, so its energy and stress are their means, and any pair of numbers is in the order of the terminations.", "The slab is bare and stoichiometric. A learned potential (PET-OMat) chose its cut and starting positions, from which r²SCAN+rVV10 relaxed it, with its middle held.", "The values leave out spin–orbit coupling.", "The remaining notes are on the crystal's structure and ground state.", "The ground state's two gaps alone don't show whether spin–orbit coupling has inverted the bands.", "r²SCAN+rVV10 puts Cu's and Ag's filled d levels too high, so such a compound's gap is typically 0.6 to 1.1 eV too narrow, and can close.", "With spin–orbit coupling a gap in r²SCAN+rVV10 is usually too narrow, unless the bands are inverted, so it needn't be nearer the real one than the gap without."], "caution": "Some of these results are doubtful; see the notes after them.", "structure": {"cell": {"a": 8.714, "b": 8.848, "c": 7.561, "beta": 124.39}, "sites": [["Ag", "4b", 0, 0.2339, 0], ["Cd", "2a", 0.5094, 0, 0.4776], ["Ge", "2a", 0.0196, 0, 0.4802], ["Te", "2a", 0.6554, 0, 0.2217], ["Te", "4b", 0.1229, 0.234, 0.7317], ["Se", "2a", 0.1312, 0, 0.2537]], "relaxed_in": "r²SCAN+rVV10", "starting_structure": "a calculated one from the Open Quantum Materials Database", "slab": {"atoms": 64, "thickness_A": 22.3, "surface_cell": {"a": 6.21, "b": 13.89, "gamma": 89.1}}}, "values": {"mean_surface_energy_J_per_m2": null, "ionisation_energy_eV": null, "electron_affinity_eV": null}, "ground_state": {"method": "r²SCAN+rVV10", "program": "dft", "energy_above_hull_meV_per_atom": 27, "magnetic_order": "none"}, "notes_on_the_results": {"notes": ["More than 3.5 Å below the face, neighbouring atoms move 0.5 Å against each other as the slab relaxes, so it may no longer be a piece of this crystal. So its figures are unreliable, and none is given as a value."], "on_the_method": {"known_error": "None applies, since it gives no value."}}, "run_times": {"this_property": ["The learned potential PET-OMat, first guess at the structure, which DFT may not use (8 atoms): 13 s on 4 vCPUs (AMD EPYC).", "The learned potential PET-OMat, screening and relaxations of candidate slabs, 4 runs (at most 128 atoms): from 46 s (1 face) to 5.8 min (13 faces) on 16 vCPUs (AMD EPYC), summing to 8.8 min.", "r²SCAN+rVV10 single point, 30 runs: from 22 s (24 atoms, 9 k-points, cell with vacuum) to 6.4 min (64 atoms, 40 k-points, cell with vacuum) on 16 vCPUs (AMD EPYC), summing to 65 min.", "r²SCAN+rVV10 single point, 3 runs (8 atoms): from 24 s (150 k-points) to 30 s (140 k-points) on 4 vCPUs (AMD EPYC), summing to 79 s.", "r²SCAN+rVV10 relaxation in a fixed cell, 11 runs (cell with vacuum): from 55 s (24 atoms, 9 k-points, 7 steps) to 6.5 min (64 atoms, 8 k-points, 14 steps) on 16 vCPUs (AMD EPYC), summing to 30 min.", "r²SCAN+rVV10 single point with band energies, 3 runs (cell with vacuum): from 92 s (32 atoms, 20 k-points, bands at 20 k-points) to 4.6 min (64 atoms, 12 k-points, bands at 17 k-points) on 16 vCPUs (AMD EPYC), summing to 10 min.", "r²SCAN+rVV10 single point with band energies (8 atoms, 75 k-points, bands at 1 k-point): 15 s on 4 vCPUs (AMD EPYC).", "HSE06 single point with band energies, 2 runs (8 atoms, 75 k-points): 58 s (bands at 3 k-points) and 58 s (bands at 5 k-points) on 16 vCPUs (AMD EPYC).", "HSE06 single point, 2 runs: 3.2 min (8 atoms, 75 k-points) and 16 min (24 atoms, 9 k-points, cell with vacuum) on 16 vCPUs.", "Together these used 36 vCPU-hours.", "These runs were for 7 cuts of its faces together."]}}